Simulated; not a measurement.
{"formula": "CsTlPdCl4", "space_group": "Pmmm", "property": "orbital make-up of the electronic states", "method": {"name": "r²SCAN+rVV10, with Löwdin's projections of the states", "program": "our DFT code", "known_error": "In our tests on 61 crystals, our DFT code and VASP agreed within 0.05 eV on a centre and 1 point on a share nine times in ten, but another choice of orbitals often changes a share by 10 to 60% of itself, and typically moves a centre by 0.1 eV, or by 0.3 for an early metal's d and 0.7 for a metal's p."}, "notes": ["Our DFT code projects the states on free atoms' orbitals, made orthogonal by Löwdin's method, and our own script averages over energy, so counts and shares are approximate.", "A shell's centre is the mean energy of the middle 80% of its filled states, over all its element's atoms, and its marks are the means around their 10% and 90% points. Its count includes its share of the bonds, so a formally empty shell has one too.", "Energies are from the valence-band top, and states are counted down to −12 eV, or −17 for Cs 5p, Tl 6s, Tl 6p and Cl 3p. A shell may have gaps between its marks, so its centre is a mean and needn't be a level. Weight in a distant band can pull a mark far out, and the centre too.", "The shares of the highest filled and the lowest empty state are means over any states that are degenerate with them. Those within 0.3 eV can differ, since a flatter band nearby can outweigh that state.", "The rest of the states lies in shells that aren't named, such as most elements' outer s, or in no orbital, as between the atoms. Most metals' empty p shells aren't projected on, so their neighbours' counts and shares take in part of that weight.", "The empty d shell of Cs isn't projected on, so the other atoms' shares take in part of that weight.", "These states are calculated without spin–orbit coupling, which would split Cs 5p and Tl 6p.", "The remaining notes are on the crystal's structure and ground state.", "In our tests on compounds of Rh, Ir, Pd, Pt or Au with oxygen or a halogen, the gap in r²SCAN+rVV10 was typically 30 to 50% narrower than HSE06's, which may itself be too wide."], "values": {"filled_shells": {"Cs 5p": {"electrons_per_atom": 6.0, "centre_eV": -6.84, "lower_mark_eV": -7.0, "upper_mark_eV": -6.3}, "Tl 6s": {"electrons_per_atom": 2.0, "centre_eV": -3.12, "lower_mark_eV": -4.7, "upper_mark_eV": -0.5}, "Tl 6p": {"electrons_per_atom": 0.7, "centre_eV": null, "lower_mark_eV": null, "upper_mark_eV": -0.8}, "Pd 4d": {"electrons_per_atom": 8.8, "centre_eV": -1.59, "lower_mark_eV": -4.3, "upper_mark_eV": -0.2}, "Cl 3p": {"electrons_per_atom": 5.5, "centre_eV": -2.35, "lower_mark_eV": -4.3, "upper_mark_eV": -0.6}}, "shares_within_0.3_eV_of_the_valence_band_top_percent": {"Pd 4d": 51, "Cl 3p": 40, "Tl 6s": 6, "the rest": 2}, "shares_within_0.3_eV_of_the_conduction_band_bottom_percent": {"Cl 3p": 46, "Pd 4d": 46, "Tl 6p": 2, "the rest": 7}, "shares_of_the_highest_filled_state_percent": {"Cl 3p": 51, "Pd 4d": 36, "Tl 6s": 12, "the rest": 2}, "shares_of_the_lowest_empty_state_percent": {"Pd 4d": 45, "Cl 3p": 41, "Tl 6p": 4, "the rest": 9}}, "structure": {"cell": {"a": 4.326, "b": 7.014, "c": 7.562}, "sites": [["Cs", "1a", 0, 0, 0], ["Tl", "1g", 0, 0.5, 0.5], ["Pd", "1d", 0.5, 0, 0.5], ["Cl", "4v", 0.5, 0.2353, 0.285]], "relaxed_in": "r²SCAN+rVV10", "starting_structure": "a calculated one from the Open Quantum Materials Database"}, "ground_state": {"method": "r²SCAN+rVV10", "program": "our DFT code", "energy_above_hull_meV_per_atom": 26, "magnetic_order": "none"}, "notes_on_the_results": {"notes": ["Part of Tl 6p lies far down, among the s bands, which pull its lower mark down to −14.7 eV, and can pull its centre too, which comes out at −4.92 eV, so neither is given as a value.", "The highest energy at which Cs 5p holds most of the states is −6.55 eV, and the next band begins 1.50 eV above that."]}, "run_times": {"this_property": ["Our DFT code, r²SCAN+rVV10 single point with density of states (7 atoms, 96 k-points, 832-point k-mesh for the density of states): 33 s on 16 vCPUs (Intel Xeon)."]}}